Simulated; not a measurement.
{"formula": "La3YSn2", "space_group": "Ibam", "property": "a calculation that gave no result", "of": {"calculation": "magnetocrystalline anisotropy", "settings": {"functional": "r2SCAN", "self-consistent": false}}, "method": {"name": "magnetocrystalline anisotropy, for the crystal as relaxed in r²SCAN", "program": "dft"}, "notes": ["The remaining notes are on the crystal's structure and ground state.", "r²SCAN can give a metal moments that are too large, or that the real one lacks, and can choose the wrong order."], "structure": {"cell": {"a": 6.727, "b": 17.713, "c": 6.753}, "sites": [["La", "4a", 0, 0, 0.25], ["La", "8j", 0.2499, 0.1801, 0], ["Y", "4b", 0.5, 0, 0.25], ["Sn", "8j", 0.2391, 0.3697, 0]], "relaxed_in": "r²SCAN", "starting_structure": "a calculated one from the Alexandria database"}, "ground_state": {"method": "r²SCAN", "program": "dft", "energy_above_hull_meV_per_atom": 26, "magnetic_order": "ferromagnetic"}, "notes_on_the_results": {"notes": ["The anisotropy is not settled, since the spins' response to spin–orbit coupling could not be solved."]}, "run_times": {"this_calculation": ["r²SCAN single point with force-theorem magnetic anisotropy, stopped by an error (12 atoms, 128 k-points, spin-polarised): 1.9 min on 16 vCPUs (AMD EPYC)."]}}